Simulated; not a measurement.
{"formula": "Cu2Ga2TeS3", "space_group": "C2", "property": "infrared spectrum", "method": {"name": "r²SCAN, from the harmonic vibrations at Γ and the Born charges", "program": "dft", "known_error": "In our tests of r²SCAN on 200 measured infrared and Raman lines of 41 crystals, half of the frequencies were within 1.6% and nine in ten within 7%, soft ones worst, but no intensity was compared with a measurement."}, "notes": ["By symmetry, the optical modes are 10A + 11B, seen in both Raman and infrared spectra.", "Only a few kinds of bond are examined in naming a mode's motion, so it may also stretch others.", "The lines are at their harmonic, transverse frequencies. Stability away from Γ wasn't calculated. Intensities are areas, averaged over directions and for a mole of the formula as it's written. A relative one has the largest as 100. Brackets give the direction of the field that is absorbed. Only the main shares of the kinetic energy are given.", "The values leave out spin–orbit coupling.", "The remaining notes are on the crystal's structure and ground state.", "r²SCAN puts Cu's and Ag's filled d levels too high, so such a compound's gap is typically 0.6 to 1.1 eV too narrow, and can close."], "caution": "Some of these results are doubtful; see the notes after them.", "values": {"infrared_active_lines": 21, "strongest_line_cm-1": 336, "its_intensity_km_per_mol": 429, "total_intensity_km_per_mol": 1898, "highest_polar_longitudinal_frequency_cm-1": 363, "lines": [{"frequency_cm-1": 72, "symmetry": "B (⊥ b)", "relative_intensity": 0, "raman_active": true, "kinetic_energy": "Cu 60%, Te 17%"}, {"frequency_cm-1": 78, "symmetry": "A (∥ b)", "relative_intensity": 0, "raman_active": true, "kinetic_energy": "Cu 67%"}, {"frequency_cm-1": 91, "symmetry": "B (⊥ b)", "relative_intensity": 2, "raman_active": true, "kinetic_energy": "Cu 52%, Ga 22%, Te 20%"}, {"frequency_cm-1": 99, "symmetry": "A (∥ b)", "relative_intensity": 0, "raman_active": true, "kinetic_energy": "Cu 64%, Ga 20%"}, {"frequency_cm-1": 103, "symmetry": "B (⊥ b)", "relative_intensity": 0, "raman_active": true, "kinetic_energy": "Ga 52%, Cu 23%"}, {"frequency_cm-1": 113, "symmetry": "A (∥ b)", "relative_intensity": 0, "raman_active": true, "kinetic_energy": "Ga 59%, Cu 28%"}, {"frequency_cm-1": 150, "symmetry": "A (∥ b)", "relative_intensity": 1, "raman_active": true, "kinetic_energy": "Cu 73%, Te 16%"}, {"frequency_cm-1": 157, "symmetry": "B (⊥ b)", "relative_intensity": 0, "raman_active": true, "kinetic_energy": "Cu 47%, Ga 41%"}, {"frequency_cm-1": 171, "symmetry": "B (⊥ b)", "relative_intensity": 7, "raman_active": true, "kinetic_energy": "Te 51%, Cu 47%"}, {"frequency_cm-1": 185, "symmetry": "A (∥ b)", "relative_intensity": 0, "raman_active": true, "kinetic_energy": "Ga 55%, Cu 28%"}, {"frequency_cm-1": 216, "symmetry": "B (⊥ b)", "relative_intensity": 30, "raman_active": true, "kinetic_energy": "Ga 53%, Te 41%"}, {"frequency_cm-1": 220, "symmetry": "A (∥ b)", "relative_intensity": 5, "raman_active": true, "kinetic_energy": "Ga 61%, Te 28%"}, {"frequency_cm-1": 253, "symmetry": "A (∥ b)", "relative_intensity": 43, "raman_active": true, "kinetic_energy": "S 81%", "motion": "stretches Cu–S"}, {"frequency_cm-1": 257, "symmetry": "B (⊥ b)", "relative_intensity": 46, "raman_active": true, "kinetic_energy": "S 78%, Cu 16%", "motion": "stretches Cu–S"}, {"frequency_cm-1": 274, "symmetry": "B (⊥ b)", "relative_intensity": 16, "raman_active": true, "kinetic_energy": "S 94%", "motion": "stretches Cu–S"}, {"frequency_cm-1": 297, "symmetry": "A (∥ b)", "relative_intensity": 16, "raman_active": true, "kinetic_energy": "S 87%", "motion": "stretches Ga–S and Cu–S"}, {"frequency_cm-1": 304, "symmetry": "B (⊥ b)", "relative_intensity": 71, "raman_active": true, "kinetic_energy": "S 70%, Ga 28%", "motion": "stretches Ga–S"}, {"frequency_cm-1": 319, "symmetry": "A (∥ b)", "relative_intensity": 83, "raman_active": true, "kinetic_energy": "S 80%, Ga 19%", "motion": "stretches Ga–S"}, {"frequency_cm-1": 323, "symmetry": "B (⊥ b)", "relative_intensity": 20, "raman_active": true, "kinetic_energy": "S 93%", "motion": "stretches Ga–S"}, {"frequency_cm-1": 331, "symmetry": "A (∥ b)", "relative_intensity": 2, "raman_active": true, "kinetic_energy": "S 78%, Ga 21%", "motion": "stretches Ga–S"}, {"frequency_cm-1": 336, "symmetry": "B (⊥ b)", "relative_intensity": 100, "raman_active": true, "kinetic_energy": "S 82%, Ga 18%", "motion": "stretches Ga–S"}]}, "structure": {"cell": {"a": 12.141, "b": 5.484, "c": 5.513, "beta": 116.31}, "sites": [["Cu", "4c", 0.1382, 0, 0.8629], ["Ga", "4c", 0.1301, 0.5417, 0.3961], ["Te", "2a", 0, 0.2593, 0], ["S", "2b", 0, 0.78, 0.5], ["S", "4c", 0.25, 0.2769, 0.746]], "relaxed_in": "r²SCAN", "starting_structure": "a calculated one from the Open Quantum Materials Database"}, "ground_state": {"method": "r²SCAN", "program": "dft", "energy_above_hull_meV_per_atom": 42, "magnetic_order": "none"}, "notes_on_the_results": {"notes": ["The second strongest line, at 319 cm⁻¹, is 83% as strong as the strongest, so a small error could make them change places.", "The Born charges, as means over directions and each element's atoms, are 0.73 for Cu, 2.74 for Ga, −1.10 for Te and −1.95 for S. A line's dipole needn't follow from the mean Born charges, since their principal values run from −1.76 to −0.69 for Te and from −3.04 to −1.21 for S."]}, "run_times": {"this_property": ["r²SCAN DFPT Γ-point phonons, permittivity and Born charges with their ground state (8 atoms, 128 k-points, 432-point k-mesh for the density and further k-points of its own for the field's response): 2.4 min on 16 vCPUs (AMD EPYC)."]}}